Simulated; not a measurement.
{"formula": "RbCa2ReN4", "space_group": "Pmn2_1", "property": "effective masses", "method": {"name": "r²SCAN without spin–orbit coupling or phonons, as the bare bands' conductivity masses, averaged over each edge's carriers at 300 K", "program": "The DFT code and BoltzTraP2 26.3.1", "known_error": "We have no test on bands as narrow as its holes', whose masses depend strongly on the functional, and whose real carriers often hop as small polarons, while in our tests the electrons' masses of 12 semiconductors were 8% off HSE06's."}, "notes": ["A carrier's mass is the harmonic mean over directions.", "The distance to the next band is the least at one k-point, among the states within 0.1 eV of the edge.", "Coordinates of k are in the reciprocal axes of the conventional cell.", "The remaining notes are on the crystal's structure and ground state.", "The gap in r²SCAN is typically 20 to 30% too narrow, by our tests."], "values": {"electron_mass_mₑ": 2.5, "electron_masses_by_direction_mₑ": {"along b": 1.9, "along c": 2.5, "along a": 3.7}, "electron_density_of_states_mass_mₑ": 3.6, "effective_density_of_conduction_states_at_300_K_per_cm3": 1.7e+20, "conduction_bottom_at": "near k = (0.04, 0.49, 0.4)", "distance_to_the_next_conduction_band_eV": 0.0, "hole_mass_mₑ": 6.2, "hole_masses_by_direction_mₑ": {"along c": 4.5, "along a": 4.5, "along b": 24}, "hole_density_of_states_mass_mₑ": 10, "effective_density_of_valence_states_at_300_K_per_cm3": 8.5e+20, "valence_top_at": "zone-boundary point k = (0, 0.5, 0)", "distance_to_the_next_valence_band_eV": 0.0}, "structure": {"cell": {"a": 8.399, "b": 5.857, "c": 5.873}, "sites": [["Rb", "2a", 0, 0.2059, 0], ["Ca", "4b", 0.247, 0.3044, 0.4943], ["Re", "2a", 0, 0.7949, 0.4787], ["N", "2a", 0, 0.1038, 0.5067], ["N", "2a", 0, 0.7289, 0.1764], ["N", "4b", 0.1784, 0.6761, 0.609]], "relaxed_in": "r²SCAN", "starting_structure": "a calculated one from the Alexandria database"}, "ground_state": {"method": "r²SCAN", "program": "dft", "energy_above_hull_meV_per_atom": 0, "magnetic_order": "none"}, "run_times": {"this_property": ["r²SCAN single point with band energies, 5 runs (16 atoms, 36 k-points): from 10 s (bands at 45 k-points) to 34 s (bands at 320 k-points) on 16 vCPUs (AMD EPYC), summing to 1.9 min.", "r²SCAN single point with band energies, 2 runs (16 atoms, 36 k-points): 11 s (bands at 1 k-point) and 12 s (bands at 8 k-points) on 4 vCPUs (AMD EPYC).", "BoltzTraP2, band interpolation and Boltzmann transport (16 atoms, 10 bands, 519 irreducible k-points): 17 s on 4 vCPUs (AMD EPYC).", "Together these used 34 vCPU-minutes."]}}